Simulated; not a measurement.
{"formula": "La2O2(SO4)", "space_group": "C2/c", "property": "relaxed structure and ground state", "method": {"name": "r²SCAN+D3", "program": "dft", "in_general": "The crystal is relaxed with density functional theory in a plane-wave PAW code, using r²SCAN+D3, with spin. That is r²SCAN, a meta-GGA functional, with the D3(BJ) correction for dispersion forces. DFT starts from a learned potential's guess (PET-MAD or PET-OMat) where that lies near the starting structure, and from the starting structure too where the guess goes far. A few collinear magnetic orders are tried wherever a moment survives, and the relaxation keeps the starting symmetry unless such an order lowers it. All this is at 0 K, for perfectly ordered crystals, without zero-point energy, spin–orbit coupling or a Hubbard U. D3 adds an attraction between pairs of atoms, whose strength goes by their elements and their numbers of neighbours. It is used with Becke–Johnson damping and without its three-body term. D4 has one, but its pair terms differ too, since they depend on charges and have other fitted numbers. In the binding between layers, chains or molecules, that difference outweighed the triples in about half of 38 crystals that we compared. For some elements the pairs' strength can change abruptly with the number of neighbours, which put steps of up to 75 meV per atom in the energies of their measured crystals as we scaled the cells. Such steps turned up with Cr, Mn, Fe, Co, Ni, Ge, Mo, Tc, Ru, Pd, In, Sn, W, Re, Tl and Pb, though seldom with some of them."}, "structure": {"cell": {"a": 14.362, "b": 4.273, "c": 8.356, "beta": 107.02}, "sites": [["La", "8f", 0.1671, 0.0061, 0.0836], ["S", "4e", 0, 0.4428, 0.25], ["O", "8f", 0.0011, 0.2388, 0.3946], ["O", "8f", 0.089, 0.3644, 0.793], ["O", "8f", 0.2472, 0.4868, 0.6235]], "relaxed_in": "r²SCAN+D3", "starting_structure": "a calculated one from the Materials Project", "before_relaxation": {"space_group": "C2/c", "cell": {"a": 14.371, "b": 4.28, "c": 8.373, "beta": 107.07}, "sites": [["La", "8f", 0.1673, 0.0059, 0.0836], ["S", "4e", 0, 0.442, 0.25], ["O", "8f", 0.0009, 0.2387, 0.3939], ["O", "8f", 0.0887, 0.3661, 0.7932], ["O", "8f", 0.2473, 0.4868, 0.6236]]}}, "values": {"volume_Å3_per_atom": 13.62, "density_g_per_cm3": 5.5, "formation_energy_eV_per_atom": -3.002, "band_gap_eV": 5.31, "least_direct_gap_eV": 5.51, "magnetic_order": "none"}, "notes_on_the_results": {"notes": ["Relaxed La₂O₂(SO₄): space group C2/c, 18 atoms in the primitive cell, 13.62 Å³ per atom, 5.50 g/cm³", "Neighbours: La has 8 O at 2.38 to 2.82 Å [1 more O at 3.39 Å]. S has 4 O (2 at 1.47 and 2 at 1.49 Å). O1 has 1 S at 1.49 Å and 2 La at 2.66 and 2.67 Å. O2 has 1 S at 1.47 Å and 2 La at 2.81 and 2.82 Å. O3 has 4 La (1 at 2.38, 2 at 2.40 and 1 at 2.43 Å). The shortest La–La distance is 3.73 Å.", "Formation energy: −3.002 eV per atom, from double hcp La (space group P6_3/mmc), orthorhombic S₈ (space group Fddd) and O₂ molecules.", "Magnetism: no moments survive from a start with parallel spins.", "Band gap (r²SCAN+D3): 5.31 eV, indirect, from a point near k = (0.55, 0.3, −0.4) to Γ. The least direct gap is 5.51 eV, at Γ. Here k is in the reciprocal axes of the conventional cell."]}, "run_times": {"this_calculation": ["r²SCAN+D3 single point (18 atoms, 36 k-points, spin-polarised): 10 s on 4 vCPUs (AMD EPYC).", "r²SCAN+D3 single point (18 atoms, 200 k-points): 7 s on 16 vCPUs (AMD EPYC).", "r²SCAN+D3 relaxation (18 atoms, 36 k-points, 6 steps): 5 s on 16 vCPUs (AMD EPYC).", "r²SCAN+D3 single point with band energies (18 atoms, 36 k-points, bands at 99 k-points): 8 s on 16 vCPUs (AMD EPYC).", "r²SCAN+D3 single point with band energies (18 atoms, 36 k-points, bands at 20 k-points): 20 s on 4 vCPUs (Intel Xeon).", "s-dftd3, D3 dispersion energies at several volumes (18 atoms): 1 s on 4 vCPUs (AMD EPYC).", "Together these used 7.4 vCPU-minutes."]}}